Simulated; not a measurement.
{"material": "Pm-3m LiTl(110) on R-3m MoB₂(10-14)", "family": "joints between two conductors", "design": {"substrate": "MoB2", "film": "LiTl", "fit": 1}, "method": "One abrupt interface between two stoichiometric slabs in vacuum, at 0 K, with the film strained to the substrate. Indices are on the axes of each space group's standard setting. Each crystal was relaxed beforehand in r²SCAN+rVV10 in VASP. The learned potential PET-MAD ranked its faces and endings, and with D3 chose the arrangement, and but for magnetic metals and some other magnets set the film's thinning and inner displacements and each slab's far face, which DFT holds as they are. r²SCAN+rVV10 in our DFT code (PAW, 480 eV, dipole correction) relaxed up to 6 Å on each side of the interface, and the same atoms of each slab alone, for up to three pairs of endings. The values are those of the pair with the highest work of separation less the cost of its two cuts, which is the potential's less what the bare slabs gain in DFT.", "check_against_measurements": {"summary": "The works were compared with published values for 30 pairs. The 6 pairs of solid elements, whose values rest on estimated surface energies, were 0.27 J/m² off (root mean square), but the 24 of a metal on a carbide, nitride or boride, mostly measured as liquid drops and then raised by 28% (the median by which the solid metals' calculated surface energies exceed their liquids' measured surface tensions), were 1.3 J/m² too high on average, and their differences hardly beat predicting none (1.15 against 1.26 J/m²). The work functions of 41 faces, nearly all of elements, were 0.31 eV off, and 0.11 eV too low on average. Works between other compounds, and the distance, are unchecked. About a fifth of the library was added after this comparison: most of its magnets, ordered alloys and semimetals, every crystal of over 24 atoms, and those with Pr, Nd or a noble gas.", "properties": {"work of separation": {"bar": "missed, with an error in a change of 1.18 J/m², against a bar of 0.45 and 1.44 for predicting no change", "least_change_taken_as_resolved": "1.45 J/m²"}, "contact potential": {"bar": "missed, with an error in a change of 0.41 eV, against a bar of 0.30 and 0.82 for predicting no change", "least_change_taken_as_resolved": "0.45 eV"}}}, "warnings": ["Nothing tests how far the two crystals would react in time, or whether this interface could be grown. Other faces, endings or oxygen contents can give very different values."], "substrate": {"formula": "MoB2", "space_group": "R-3m", "lattice_lengths_A": [3.009, 3.009, 20.905], "face": "(10-14)", "cells_in_the_ending": 1, "outer_planes_before_relaxing": "MoB₂, MoB₂ at 1.0 Å, MoB₂ at 2.4 Å", "on_the_relaxed_bare_face": "each element's outermost atom lies at a depth of 0.0 Å for B and 0.1 Å for Mo", "bare_work_function_eV": 4.84}, "film": {"formula": "LiTl", "space_group": "Pm-3m", "lattice_lengths_A": [3.43, 3.43, 3.43], "face": "(110)", "cells_in_the_ending": 1, "outer_planes_before_relaxing": "LiTl, LiTl at 2.4 Å", "on_the_relaxed_bare_face": "each element's outermost atom lies at a depth of 0.0 Å for Li and 0.1 Å for Tl", "note": "The lattice lengths are the unstrained crystal's, and the bare levels the strained film's.", "bare_work_function_eV": 3.62}, "fit": "7 cells of LiTl(110) on 5 of MoB₂(10-14), with [1-12] along [3-2-1-1], in 117.2 Å² and 220 atoms; the film is strained by +1.4% and −0.8% in the plane and −0.1% along its normal", "values": {"work_of_separation_J_per_m2": 1.89, "shortest_distance_across_A": 2.21, "contact_potential_eV": -1.22}, "standard_errors": {}, "definitions": {"work_of_separation_J_per_m2": "The energy to part the interface into two relaxed slabs, with the film still strained.", "shortest_distance_across_A": "The shortest distance between an atom of the substrate and one of the film.", "contact_potential_eV": "The film's work function less the substrate's, on the bare faces that join."}, "search": ["the learned potential PET-MAD, with D3's dispersion, relaxed 32 placings, and has a work of separation of 1.95 J/m² for this one", "MoB₂ ends, before relaxing and in one cell of its face, in MoB₂, MoB₂ at 1.0 Å, MoB₂ at 2.4 Å", "LiTl ends, before relaxing and in one cell of its face, in LiTl, LiTl at 2.4 Å"], "other_endings": [], "bonding": "shortest distance across 2.21 Å (Li–B, the film's atom first); contacts within 1.17 times their covalent radii and 0.7 Å of both atoms' shortest: Li–B 7.7 per nm² at 2.21–2.45 Å, Tl–B 1.7 per nm² at 2.51–2.58 Å, Li–Mo 6.0 per nm² at 2.82–3.03 Å, Tl–Mo 9.4 per nm² at 2.84–3.31 Å", "structure": {"cell_A": [[3.009, 7.787, 0.0], [-12.038, 7.787, 0.0], [0.0, 0.0, 35.84]], "symbols": "B Mo B B Mo B B Mo B B Mo B B Mo B B Mo B B Mo B B Mo B B Mo B B Mo B B Mo B B Mo B B Mo B B Mo B B Mo B B Mo B B Mo B B Mo B B Mo B B Mo B B Mo B B Mo B B Mo B B Mo B B Mo B B Mo B B Mo B B Mo B B Mo B B Mo B B Mo B B Mo B B Mo B B Mo B B Mo B B Mo B B Mo B B Mo B B Mo B B Mo B B Mo B B Mo B B Mo B B Mo B B Mo B B Mo B B Mo B B Mo B B Mo B B Mo B Li Tl Li Tl Li Tl Li Tl Li Tl Li Tl Li Tl Li Tl Li Tl Li Tl Li Tl Li Tl Li Tl Li Tl Li Tl Li Tl Li Tl Li Tl Li Tl Li Tl Li Tl Li Tl Li Tl Li Tl Li Tl Li Tl Li Tl Li Tl Li Tl Li Tl Li Tl Li Tl Li Tl Li Tl Li Tl", "substrate_atoms": 150, "positions_from_the_learned_potential_A": [[-9.03, 14.5, 7.09], [-7.52, 8.42, 7.02], [-9.03, 10.13, 6.92], [-7.52, 10.64, 7.49], [-6.02, 12.33, 7.88], [-7.53, 14.07, 7.74], [-10.53, 7.71, 9.15], [-9.03, 9.49, 9.21], [-7.52, 11.29, 9.24], [-6.02, 11.65, 10.05], [-7.52, 13.48, 10.14], [-9.03, 7.49, 10.2], [-9.03, 8.86, 11.46], [-7.52, 10.67, 11.53], [-9.03, 12.5, 11.59], [-7.52, 12.84, 12.39], [-9.03, 6.88, 12.46], [-7.53, 8.68, 12.52], [-7.53, 10.05, 13.78], [-9.02, 11.85, 13.86], [-7.53, 13.67, 13.95], [-9.03, 6.23, 14.77], [-7.53, 8.05, 14.77], [-6.02, 9.84, 14.82], [-9.03, 11.22, 16.18], [-7.53, 12.99, 16.19], [-9.04, 14.73, 16.45], [-10.54, 7.39, 17.1], [-5.99, 9.14, 16.97], [-7.52, 10.88, 16.98], [-9.03, 6.72, 7.09], [-4.51, 8.42, 7.02], [-6.02, 10.13, 6.92], [-4.51, 10.64, 7.49], [-6.02, 4.54, 7.88], [-7.53, 6.29, 7.74], [-7.53, 7.71, 9.15], [-6.02, 9.49, 9.21], [-4.52, 11.29, 9.24], [-3.01, 11.65, 10.05], [-7.52, 5.7, 10.14], [-6.02, 7.49, 10.2], [-6.02, 8.86, 11.46], [-4.51, 10.67, 11.53], [-6.02, 12.5, 11.59], [-7.53, 5.06, 12.39], [-6.02, 6.88, 12.46], [-4.52, 8.68, 12.52], [-4.52, 10.05, 13.78], [-6.02, 11.85, 13.85], [-7.53, 5.88, 13.94], [-6.02, 6.24, 14.73], [-4.51, 8.05, 14.76], [-3.01, 9.84, 14.81], [-6.03, 11.22, 16.16], [-7.51, 5.21, 16.16], [-9.02, 6.93, 16.47], [-7.5, 7.41, 17.01], [-2.99, 9.16, 16.96], [-4.5, 10.86, 16.84], [-6.02, 6.72, 7.09], [-1.51, 8.42, 7.02], [-3.01, 10.13, 6.92], [-1.5, 10.64, 7.49], [-3.01, 4.54, 7.88], [-4.52, 6.29, 7.74], [-4.52, 7.71, 9.15], [-3.01, 9.49, 9.21], [-4.52, 3.51, 9.24], [-3.01, 3.86, 10.05], [-4.51, 5.7, 10.14], [-3.01, 7.49, 10.2], [-3.01, 8.86, 11.46], [-1.5, 10.67, 11.53], [-6.02, 4.71, 11.59], [-4.51, 5.06, 12.38], [-3.01, 6.88, 12.45], [-1.5, 8.68, 12.52], [-1.5, 10.05, 13.77], [-6.02, 4.07, 13.84], [-4.51, 5.89, 13.92], [-3.0, 6.24, 14.74], [-1.5, 8.06, 14.77], [-3.01, 2.06, 14.83], [-2.98, 11.23, 16.12], [-4.51, 5.22, 16.11], [-6.0, 6.97, 16.37], [-4.5, 7.41, 17.07], [-0.04, 9.15, 16.97], [-4.52, 3.14, 16.98], [-0.0, 6.72, 7.09], [-10.53, 8.42, 7.02], [-0.0, 2.35, 6.92], [-10.53, 10.64, 7.49], [-9.03, 12.33, 7.88], [1.5, 6.29, 7.74], [1.5, 7.71, 9.15], [0.0, 1.7, 9.21], [-10.53, 11.29, 9.24], [-9.03, 11.65, 10.05], [1.5, 5.7, 10.14], [-9.03, 15.28, 10.2], [0.0, 1.07, 11.46], [-10.53, 10.67, 11.53], [0.0, 4.71, 11.59], [1.51, 5.06, 12.39], [-9.03, 14.67, 12.46], [-10.53, 8.68, 12.52], [-10.53, 10.04, 13.78], [-0.0, 4.06, 13.84], [1.51, 5.88, 13.94], [-9.03, 14.02, 14.77], [-10.54, 8.05, 14.79], [-9.03, 9.84, 14.84], [-0.03, 3.41, 16.09], [1.49, 5.2, 16.16], [-0.0, 6.95, 16.38], [1.48, 7.44, 17.02], [-9.01, 9.13, 16.98], [-10.57, 10.86, 16.88], [-3.01, 6.72, 7.09], [1.5, 8.42, 7.02], [-3.01, 2.35, 6.92], [-1.5, 2.85, 7.49], [0.0, 4.54, 7.88], [-1.51, 6.29, 7.74], [-1.51, 7.71, 9.15], [0.0, 9.49, 9.21], [-1.51, 3.51, 9.24], [-0.0, 3.86, 10.05], [-1.5, 5.7, 10.14], [-0.0, 7.49, 10.2], [0.0, 8.86, 11.46], [-1.5, 2.88, 11.53], [-3.01, 4.71, 11.59], [-1.5, 5.06, 12.38], [0.0, 6.88, 12.45], [1.5, 8.68, 12.51], [-1.51, 2.26, 13.77], [-3.01, 4.06, 13.84], [-1.5, 5.89, 13.92], [0.01, 6.24, 14.73], [1.5, 8.05, 14.77], [-0.01, 2.05, 14.81], [-3.01, 3.45, 16.17], [-1.49, 5.2, 16.11], [-3.0, 6.93, 16.42], [-1.5, 7.37, 17.05], [-0.01, 1.36, 16.96], [-1.51, 3.1, 16.99], [-8.43, 7.28, 28.92], [-7.36, 12.84, 28.81], [-7.77, 14.51, 26.36], [-7.99, 5.61, 26.54], [-8.41, 7.28, 24.06], [-7.34, 12.85, 24.06], [-7.72, 14.53, 21.6], [-7.96, 5.54, 21.58], [-8.34, 7.12, 19.07], [-7.15, 12.88, 19.29], [-2.84, 5.05, 28.92], [-1.77, 10.61, 28.81], [-5.19, 4.5, 26.36], [-2.4, 3.39, 26.54], [-2.82, 5.06, 24.06], [-1.75, 10.62, 24.06], [-5.24, 4.46, 21.58], [-2.48, 3.41, 21.56], [-2.94, 4.51, 18.44], [-1.82, 10.37, 19.44], [-4.56, 11.73, 28.92], [-6.5, 9.5, 28.81], [-6.91, 11.18, 26.36], [-4.12, 10.06, 26.54], [-4.54, 11.73, 24.06], [-6.48, 9.51, 24.06], [-6.92, 11.23, 21.77], [-4.16, 9.99, 21.7], [-4.67, 11.3, 19.05], [-7.08, 9.7, 19.5], [-1.98, 1.72, 28.92], [-0.91, 7.27, 28.81], [-1.32, 8.95, 26.36], [1.47, 7.84, 26.54], [-1.96, 1.72, 24.06], [-0.89, 7.28, 24.06], [-1.32, 8.93, 21.83], [1.53, 7.79, 21.62], [-1.58, 1.8, 19.29], [-0.97, 7.39, 19.46], [-3.7, 8.39, 28.92], [-5.64, 6.16, 28.81], [-6.05, 7.84, 26.36], [-3.26, 6.73, 26.54], [-3.68, 8.4, 24.06], [-5.62, 6.17, 24.06], [-6.1, 7.75, 21.56], [-3.31, 6.64, 21.56], [-4.3, 8.32, 19.31], [-5.73, 5.73, 18.91], [1.89, 6.17, 28.92], [-0.05, 3.94, 28.81], [-0.46, 5.61, 26.36], [-9.71, 12.29, 26.54], [1.91, 6.17, 24.06], [-0.03, 3.95, 24.06], [-0.48, 5.54, 21.58], [-9.69, 12.32, 21.43], [2.54, 6.6, 18.78], [0.02, 4.37, 18.87], [-9.29, 10.62, 28.92], [-11.23, 8.39, 28.81], [0.4, 2.28, 26.36], [-8.85, 8.95, 26.54], [-9.27, 10.62, 24.06], [-11.21, 8.4, 24.06], [0.32, 2.4, 21.68], [-8.83, 8.94, 21.82], [-9.27, 11.52, 18.51], [-10.71, 8.87, 19.47]], "relaxed_positions_A": [[-9.03, 14.5, 7.09], [-7.52, 8.42, 7.02], [-9.03, 10.13, 6.92], [-7.52, 10.64, 7.49], [-6.02, 12.33, 7.88], [-7.53, 14.07, 7.74], [-10.53, 7.71, 9.15], [-9.03, 9.49, 9.21], [-7.52, 11.29, 9.24], [-6.02, 11.65, 10.05], [-7.52, 13.48, 10.14], [-9.03, 7.49, 10.2], [-9.03, 8.86, 11.46], [-7.52, 10.67, 11.53], [-9.03, 12.5, 11.59], [-7.52, 12.86, 12.39], [-9.03, 6.89, 12.47], [-7.53, 8.69, 12.52], [-7.52, 10.04, 13.79], [-9.03, 11.85, 13.87], [-7.52, 13.67, 13.96], [-9.03, 6.24, 14.77], [-7.53, 8.04, 14.77], [-6.02, 9.85, 14.83], [-9.02, 11.23, 16.17], [-7.53, 13.03, 16.2], [-9.04, 14.76, 16.45], [-10.53, 7.43, 17.1], [-5.99, 9.17, 16.99], [-7.52, 10.9, 17.01], [-9.03, 6.72, 7.09], [-4.51, 8.42, 7.02], [-6.02, 10.13, 6.92], [-4.51, 10.64, 7.49], [-6.02, 4.54, 7.88], [-7.53, 6.29, 7.74], [-7.53, 7.71, 9.15], [-6.02, 9.49, 9.21], [-4.52, 11.29, 9.24], [-3.01, 11.65, 10.05], [-7.52, 5.7, 10.14], [-6.02, 7.49, 10.2], [-6.02, 8.86, 11.46], [-4.51, 10.67, 11.53], [-6.02, 12.5, 11.59], [-7.52, 5.07, 12.39], [-6.02, 6.89, 12.47], [-4.52, 8.69, 12.53], [-4.51, 10.03, 13.78], [-6.03, 11.85, 13.86], [-7.53, 5.87, 13.95], [-6.02, 6.25, 14.73], [-4.51, 8.04, 14.77], [-3.01, 9.84, 14.82], [-6.03, 11.24, 16.18], [-7.51, 5.24, 16.16], [-9.03, 6.96, 16.47], [-7.5, 7.45, 17.01], [-3.0, 9.2, 16.99], [-4.5, 10.88, 16.87], [-6.02, 6.72, 7.09], [-1.51, 8.42, 7.02], [-3.01, 10.13, 6.92], [-1.5, 10.64, 7.49], [-3.01, 4.54, 7.88], [-4.52, 6.29, 7.74], [-4.52, 7.71, 9.15], [-3.01, 9.49, 9.21], [-4.52, 3.51, 9.24], [-3.01, 3.86, 10.05], [-4.51, 5.7, 10.14], [-3.01, 7.49, 10.2], [-3.01, 8.86, 11.46], [-1.5, 10.67, 11.53], [-6.02, 4.71, 11.59], [-4.51, 5.07, 12.38], [-3.01, 6.89, 12.47], [-1.51, 8.69, 12.53], [-1.5, 10.03, 13.78], [-6.02, 4.06, 13.85], [-4.51, 5.88, 13.93], [-3.0, 6.25, 14.75], [-1.5, 8.04, 14.78], [-3.01, 2.06, 14.84], [-2.99, 11.24, 16.12], [-4.51, 5.25, 16.13], [-6.0, 7.01, 16.35], [-4.5, 7.44, 17.1], [-0.03, 9.19, 17.01], [-4.52, 3.15, 16.98], [-0.0, 6.72, 7.09], [-10.53, 8.42, 7.02], [-0.0, 2.35, 6.92], [-10.53, 10.64, 7.49], [-9.03, 12.33, 7.88], [1.5, 6.29, 7.74], [1.5, 7.71, 9.15], [0.0, 1.7, 9.21], [-10.53, 11.29, 9.24], [-9.03, 11.65, 10.05], [1.5, 5.7, 10.14], [-9.03, 15.28, 10.2], [0.0, 1.07, 11.46], [-10.53, 10.67, 11.53], [0.0, 4.71, 11.59], [1.51, 5.07, 12.38], [-9.03, 14.68, 12.47], [-10.54, 8.69, 12.53], [-10.53, 10.03, 13.79], [-0.0, 4.06, 13.84], [1.51, 5.87, 13.94], [-9.03, 14.03, 14.77], [-10.53, 8.04, 14.79], [-9.03, 9.85, 14.84], [-0.03, 3.42, 16.09], [1.49, 5.23, 16.16], [-0.0, 6.98, 16.37], [1.48, 7.48, 17.02], [-9.01, 9.18, 17.01], [-10.56, 10.88, 16.89], [-3.01, 6.72, 7.09], [1.5, 8.42, 7.02], [-3.01, 2.35, 6.92], [-1.5, 2.85, 7.49], [0.0, 4.54, 7.88], [-1.51, 6.29, 7.74], [-1.51, 7.71, 9.15], [0.0, 9.49, 9.21], [-1.51, 3.51, 9.24], [-0.0, 3.86, 10.05], [-1.5, 5.7, 10.14], [-0.0, 7.49, 10.2], [0.0, 8.86, 11.46], [-1.5, 2.88, 11.53], [-3.01, 4.71, 11.59], [-1.51, 5.07, 12.38], [0.0, 6.89, 12.47], [1.5, 8.69, 12.52], [-1.51, 2.25, 13.78], [-3.01, 4.06, 13.86], [-1.51, 5.88, 13.93], [0.0, 6.25, 14.73], [1.51, 8.04, 14.77], [-0.01, 2.05, 14.81], [-3.0, 3.45, 16.17], [-1.49, 5.24, 16.13], [-3.01, 6.96, 16.47], [-1.5, 7.41, 17.05], [-0.02, 1.4, 17.0], [-1.5, 3.12, 17.02], [-8.46, 7.34, 29.03], [-7.39, 12.9, 28.92], [-7.8, 14.57, 26.47], [-8.01, 5.68, 26.66], [-8.44, 7.35, 24.17], [-7.36, 12.91, 24.17], [-7.74, 14.61, 21.66], [-8.02, 5.64, 21.78], [-8.28, 7.16, 19.12], [-7.13, 12.95, 19.33], [-2.87, 5.12, 29.03], [-1.8, 10.67, 28.92], [-5.22, 4.56, 26.47], [-2.42, 3.45, 26.66], [-2.85, 5.12, 24.17], [-1.78, 10.68, 24.17], [-5.29, 4.55, 21.62], [-2.55, 3.48, 21.64], [-2.94, 4.46, 18.45], [-1.85, 10.39, 19.47], [-4.59, 11.79, 29.03], [-6.53, 9.56, 28.92], [-6.94, 11.24, 26.47], [-4.14, 10.13, 26.66], [-4.57, 11.79, 24.17], [-6.5, 9.57, 24.17], [-6.95, 11.31, 21.82], [-4.2, 10.06, 21.82], [-4.66, 11.33, 19.13], [-7.09, 9.77, 19.54], [-2.01, 1.78, 29.03], [-0.94, 7.34, 28.92], [-1.35, 9.01, 26.47], [1.45, 7.9, 26.66], [-1.99, 1.78, 24.17], [-0.92, 7.35, 24.17], [-1.37, 8.98, 21.93], [1.51, 7.86, 21.77], [-1.59, 1.86, 19.39], [-0.95, 7.46, 19.5], [-3.73, 8.45, 29.03], [-5.67, 6.22, 28.92], [-6.08, 7.9, 26.47], [-3.28, 6.79, 26.66], [-3.71, 8.46, 24.17], [-5.64, 6.23, 24.17], [-6.1, 7.77, 21.57], [-3.31, 6.73, 21.68], [-4.28, 8.34, 19.36], [-5.71, 5.72, 18.9], [1.86, 6.23, 29.03], [-0.08, 4.0, 28.92], [-0.49, 5.68, 26.47], [-9.73, 12.35, 26.66], [1.88, 6.23, 24.17], [-0.06, 4.01, 24.17], [-0.5, 5.59, 21.64], [-9.68, 12.41, 21.59], [2.54, 6.66, 18.8], [0.03, 4.44, 18.86], [-9.32, 10.68, 29.03], [-11.26, 8.45, 28.92], [0.37, 2.34, 26.47], [-8.87, 9.01, 26.66], [-9.3, 10.68, 24.17], [-11.23, 8.46, 24.17], [0.3, 2.49, 21.72], [-8.82, 9.0, 21.92], [-9.24, 11.56, 18.53], [-10.69, 8.9, 19.51]], "largest_force_eV_per_A": 0.147}, "run_times": ["structure search with the learned potential PET-MAD and D3 (220 atoms): 374 s on 16 vCPUs (AMD EPYC).", "r²SCAN+rVV10 relaxation of a slab in our DFT code, 3 runs (70 to 220 atoms): 84 to 877 s each on 16 vCPUs (Intel Xeon).", "r²SCAN+rVV10 single point of a slab in our DFT code, 3 runs (70 to 220 atoms): 59 to 294 s each on 16 vCPUs (Intel Xeon)."]}